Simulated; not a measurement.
{"formula": "TlMgCrF6", "space_group": "Ima2", "property": "relaxed structure and formation energy", "method": {"name": "r²SCAN+U (U = 1 eV on Cr)", "program": "our DFT code", "known_error": "On oxides and halides with a U in our tests, it missed measured formation enthalpies by 0.03 eV per atom and volumes by 1% on average. Its competing phases and elements may have used any of our builds. Put on one zero, their energies agreed within 0.13 meV per atom in nine of ten, but about one magnetic run in fifty ended in another state."}, "notes": ["A learned potential took the relaxation's first steps, and DFT finished it. No distortion of lower symmetry was looked for, except any that an order of spins or orbitals brings, so the crystal may be unstable against one.", "The values with spin–orbit coupling rest on a further run, with no atom moved and the spins started along c. All the others leave it out. In our tests on six compounds, our DFT code and VASP differed by 0.01 eV per atom on average in the coupling's effect on the formation energy.", "The hull is built from a list of measured and predicted phases of these elements, in the same method. Most of those were relaxed by a learned potential and then loosely by DFT, which in a few left the potential's cell as it was.", "The energies of the metals with a U, and of O₂, F₂ and Cl₂, each have a shift that is fitted to measured formation enthalpies.", "In our tests on fluorides of Cr and Co, the method favoured the metal's higher valence by about 0.2 eV per metal atom, which bears on the energy above the hull.", "A label such as F1 counts that element's sites, in the structure's order.", "The formation energy is relative to hcp Tl, hcp Mg, Cr's fitted energy and F₂'s fitted energy.", "Our list of phases has no other structure of this formula, so none was compared.", "In our tests on five chlorides and bromides, the gap in r²SCAN with a U was up to 1.5 eV too narrow. We have tested no fluoride, whose gap may be several eV too narrow.", "r²SCAN+U can choose the wrong magnetic order, or give one to a crystal that really has none."], "caution": "Some of these results are doubtful; see the notes after them.", "values": {"formation_energy_eV_per_atom": -3.103, "energy_above_hull_meV_per_atom": 0, "band_gap_eV": 3.74, "gap_is_direct": false, "least_direct_gap_eV": 3.76, "density_g_per_cm3": 4.86, "volume_Å3_per_atom": 15.0, "magnetic_order": "antiferromagnetic", "kind_of_order_is_decided_in_this_method": false, "net_moment_μB_per_formula_unit": 0.0, "formation_energy_with_spin_orbit_eV_per_atom": -3.08, "band_gap_with_spin_orbit_eV": 3.72, "dimensions_of_bonding": 3, "is_polar": true, "nearest_neighbours_Å": {"Cr–F": 1.89, "Mg–F": 1.96, "Tl–F": 2.74}, "neighbours": {"Tl": "6 F at 2.74 to 3.18 Å [3 more F at 3.55 to 3.63 Å]", "Mg": "6 F (2 at 1.96, 2 at 1.97 and 2 at 2.00 Å) [MgF₆ octahedron, angles 86 to 96°]", "Cr": "6 F (2 at 1.89, 2 at 1.90 and 2 at 1.93 Å) [CrF₆ octahedron, angles 88 to 94°]", "F1": "2 Mg at 1.97 Å (135° apart) and 2 Tl at 2.84 and 2.98 Å", "F2": "2 Cr at 1.93 Å (141° apart)", "F3": "1 Cr at 1.89 Å, 1 Mg at 1.96 Å and 1 Tl at 3.18 Å", "F4": "1 Cr at 1.90 Å, 1 Mg at 2.00 Å and 1 Tl at 2.74 Å"}, "shortest_distances_of_other_pairs_Å": {"Mg–Cr": 3.61, "Mg–Mg": 3.63, "Cr–Cr": 3.64, "Tl–Mg": 3.84, "Tl–Cr": 3.9}, "lowest_mixture_of_other_formulas": [{"formula": "TlCrF4", "space_group": "C2/c", "share_of_atoms": 0.667, "formation_energy_eV_per_atom": -2.726, "structure_is_by_analogy": true}, {"formula": "MgF2", "space_group": "P4_2/mnm", "share_of_atoms": 0.333, "formation_energy_eV_per_atom": -3.849, "structure_is_from": "the Materials Project"}], "energy_above_that_mixture_meV_per_atom": -2}, "structure": {"cell": {"a": 7.252, "b": 10.238, "c": 7.271}, "sites": [["Tl", "4b", 0.25, 0.1605, 0], ["Mg", "4a", 0, 0, 0.4061], ["Cr", "4b", 0.25, 0.7498, 0.1515], ["F", "4b", 0.25, 0.0732, 0.3909], ["F", "4b", 0.25, 0.6865, 0.4015], ["F", "8c", 0.0592, 0.6305, 0.095], ["F", "8c", 0.0634, 0.6253, 0.7055]], "relaxed_in": "r²SCAN+U (U = 1 eV on Cr)", "before_relaxation": {"source": "a calculated one from the Alexandria database", "space_group": "Imma", "cell": {"a": 7.303, "b": 7.388, "c": 10.443}, "sites": [["Tl", "4e", 0, 0.25, 0.5819], ["Mg", "4c", 0.25, 0.25, 0.25], ["Cr", "4a", 0, 0, 0], ["F", "4e", 0, 0.25, 0.3224], ["F", "4e", 0, 0.25, 0.9343], ["F", "16j", 0.192, 0.0548, 0.1214]]}}, "notes_on_the_results": {"notes": ["The lowest orders that were compared lie within 1 meV per magnetic atom of each other, so in this method the crystal would order only below about 10 K, if at all, unless other pairs of spins couple more strongly.", "The crystal's relaxation began in space group Imma with 18 atoms in the primitive cell, and didn't keep that symmetry.", "Through its 6 F, Tl shares edges with 4 Mg and 2 Cr, and corners with 2 Tl (Tl–F–Tl 89°). Through its 6 F, Mg shares edges with 4 Tl, and corners with 2 Mg (Mg–F–Mg 135°) and 4 Cr. Through its 6 F, Cr shares edges with 2 Tl, and corners with 4 Mg and 2 Cr (Cr–F–Cr 141°).", "The magnetic order is undecided, since the lowest states are too close to rank with confidence.", "The gap depends on the order: in r²SCAN+U and on the same k-points, another state, with a net moment of 3.0 μB per formula unit, has a gap that is 0.45 eV narrower.", "Occupations of the d shells' natural orbitals, out of 1 for each spin, with U = 1 eV on Cr: Cr, majority 0.98, 0.97 × 2, 0.25, 0.22 and minority 0.20, 0.19, 0.09 × 2, 0.08.", "The band gap is indirect, from the zone-boundary point k = (0, 0.5, 0.5) to Γ. The least direct gap lies at Γ. Here k is in the reciprocal axes of the conventional cell."]}, "run_times": {"relaxation_and_ground_state": ["The learned potential PET-OMat, first guess at the structure, which DFT may not use (18 atoms): 8 s on 4 vCPUs (Intel Xeon).", "Our DFT code, r²SCAN+U single point, 6 runs (18 atoms): from 13 s (48 k-points, light settings) to 24 s (48 k-points, spin-polarised) on 4 vCPUs (Intel Xeon), summing to 1.8 min.", "Our DFT code, r²SCAN+U single point, 11 runs (spin-polarised): from 5 s (36 atoms, 24 k-points, light settings) to 29 s (72 atoms, 12 k-points, light settings) on 16 vCPUs, summing to 2.8 min.", "Our DFT code, r²SCAN+U relaxation, 8 runs (spin-polarised): from 7 s (18 atoms, 144 k-points, 2 steps) to 3.5 min (36 atoms, 108 k-points, 5 steps) on 16 vCPUs, summing to 8.5 min.", "Our DFT code, r²SCAN+U single point with band energies, 2 runs (18 atoms, 5×5×5 k-mesh, spin-polarised): 45 s (bands at 79 k-points) and 49 s (bands at 40 k-points) on 16 vCPUs (Intel Xeon).", "Our DFT code, r²SCAN+U single point with band energies (18 atoms, 24 k-points, bands at 12 k-points, spin-polarised): 42 s on 4 vCPUs (Intel Xeon).", "Our DFT code, r²SCAN+U+SOC single point with band energies (18 atoms, 24 k-points, bands at 12 k-points): 20 s on 16 vCPUs (Intel Xeon).", "Together these used 3.7 vCPU-hours."]}}